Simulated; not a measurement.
{"formula": "Sc2ZrPt9", "space_group": "P4/mmm", "property": "Bader charges", "method": {"name": "r²SCAN, with Bader's analysis of the density", "program": "our DFT code", "known_error": "In our tests on over 100 crystals, our DFT code's and VASP's mean charges of an element differed by 0.01 e in the median, and by about 0.3 e at most, in perchlorates, where our DFT code's match a calculation with all the electrons."}, "notes": ["Sites are numbered by element in the order of the structure's list, and are given only where an element's atoms differ by 0.05 e or more.", "A Bader charge is not an oxidation state: in a salt it's usually smaller, and in an alloy it also counts how the atoms share the space.", "Our own script averages the atoms' charges, and gives any maximum of the density on a bond between two like atoms of a non-metal or metalloid to those atoms.", "Electrons between the atoms, as in an electride, count as an atom's unless the density has a maximum there.", "The values leave out spin–orbit coupling."], "values": {"mean_charges_e": {"Sc": 1.72, "Zr": 1.95, "Pt": -0.6}, "charges_of_unlike_sites_e": {"Pt1": -0.64, "Pt2": -0.59, "Pt3": -0.58, "Pt4": -0.6}, "mean_basin_volumes_Å3": {"Sc": 9.2, "Zr": 11.3, "Pt": 17.9}}, "structure": {"cell": {"a": 3.994, "c": 11.97}, "sites": [["Sc", "2g", 0, 0, 0.3363], ["Zr", "1a", 0, 0, 0], ["Pt", "1c", 0.5, 0.5, 0], ["Pt", "2e", 0, 0.5, 0.5], ["Pt", "2h", 0.5, 0.5, 0.3338], ["Pt", "4i", 0, 0.5, 0.1674]], "relaxed_in": "r²SCAN", "starting_structure": "a calculated one from the Alexandria database"}, "ground_state": {"method": "r²SCAN", "program": "our DFT code", "energy_above_hull_meV_per_atom": 0, "magnetic_order": "none"}, "run_times": {"this_property": ["Our DFT code, r²SCAN single point with Bader charges (12 atoms, 486 k-points): 36 s on 4 vCPUs (AMD EPYC)."]}}